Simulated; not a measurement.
{"formula": "Cd(BH4)2", "space_group": "P4_2nm", "property": "effective masses", "method": {"name": "r²SCAN without spin–orbit coupling or phonons, as the bare bands' conductivity masses, averaged over each edge's carriers at 300 K", "program": "The DFT code and BoltzTraP2 26.3.1", "known_error": "In our tests against HSE06 with spin–orbit coupling, r²SCAN's mean masses were 8% off for the electrons of 12 semiconductors and 13% off for the holes of nine, which were mostly too light."}, "notes": ["A carrier's mass is the harmonic mean over directions.", "The distance to the next band is the least at one k-point, among the states within 0.1 eV of the edge.", "Spin–orbit coupling splits a degenerate valence top, and can make the holes' density-of-states mass lighter.", "The remaining notes are on the crystal's structure and ground state.", "The gap in r²SCAN is typically 20 to 30% too narrow, by our tests."], "structure": {"cell": {"a": 6.014, "c": 5.771}, "sites": [["Cd", "2a", 0, 0, 0], ["B", "4c", 0.2291, 0.2291, 0.2683], ["H", "4c", 0.2042, 0.2042, 0.4733], ["H", "4c", 0.3669, 0.3669, 0.2016], ["H", "8d", 0.054, 0.3017, 0.1892]], "relaxed_in": "r²SCAN", "starting_structure": "a calculated one from the Materials Project"}, "values": {"electron_mass_mₑ": 0.43, "electron_masses_by_direction_mₑ": {"in the ab plane": 0.39, "along c": 0.55}, "electron_density_of_states_mass_mₑ": 0.43, "effective_density_of_conduction_states_at_300_K_per_cm3": 7e+18, "conduction_bottom_at": "Γ", "distance_to_the_next_conduction_band_eV": 1.3, "hole_mass_mₑ": 1.7, "hole_masses_by_direction_mₑ": {"in the ab plane": 1.5, "along c": 2.0}, "hole_density_of_states_mass_mₑ": 3.2, "effective_density_of_valence_states_at_300_K_per_cm3": 1.4e+20, "valence_top_at": "Γ", "distance_to_the_next_valence_band_eV": 0.0}, "ground_state": {"method": "r²SCAN", "program": "dft", "energy_above_hull_meV_per_atom": 34, "magnetic_order": "none"}, "notes_on_the_results": {"notes": ["Two bands meet at the valence top."]}, "run_times": {"this_property": ["r²SCAN single point with band energies, 2 runs (22 atoms, 48 k-points): 12 s (bands at 38 k-points) and 13 s (bands at 36 k-points) on 4 vCPUs (AMD EPYC).", "r²SCAN single point with band energies, 4 runs (22 atoms, 48 k-points): from 10 s (bands at 184 k-points) to 12 s (bands at 320 k-points) on 16 vCPUs (AMD EPYC), summing to 42 s.", "BoltzTraP2, band interpolation and Boltzmann transport (22 atoms, 4 bands, 485 irreducible k-points): 13 s on 4 vCPUs (AMD EPYC).", "Together these used 14 vCPU-minutes."]}}